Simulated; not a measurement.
{"material": "IrSn4", "space_group": "Ccce (68)", "method": "Plane-wave PAW DFT in our DFT code, on a perfect, fully ordered crystal, which may really be disordered, or stable only at another pressure or temperature. The main method, r²SCAN, relaxed it at 0 K within its space group, and searched its primitive cell for a lower electronic or magnetic state. Its Fermi surface is in r²SCAN, PBEsol, LAK (the meta-GGA of Lebeda, Aschebrock and Kümmel), HSE06 and r²SCAN with spin–orbit coupling, all from that structure and any moments, with no further search. Spin–orbit coupling is left out unless it's named. The interpolated bands were cut into sheets at a row of energies, for a thermal mean at 295 K, and Chambers's formula was summed over the electrons' semiclassical orbits on them, without magnetic breakdown. Except in any section on phonons, the scattering isn't calculated. Every state is assumed to have either the same mean free path λ or the same relaxation time, whose size then cancels from the weak-field Hall coefficient. In r²SCAN, PBEsol, LAK, HSE06 and r²SCAN with spin–orbit coupling the sheets are the program's coarser ones, since the run with the usual ones failed. The Hall tensors for assumed scattering in r²SCAN, PBEsol, LAK, HSE06 and r²SCAN with spin–orbit coupling, at 295 K, and any bands' parts of them, come instead from further runs, in which our own code summed the weak-field limit of Chambers's formula over the sheets' triangles, with no orbits. Those sheets were cut at the usual accuracy, though in r²SCAN, PBEsol, LAK, HSE06 and r²SCAN with spin–orbit coupling without the program's optional refinement.", "definitions": "The Hall tensor R is that of E = (R B) × J, and is negative for electrons. Its mean is a third of its trace. The Hall density is 1/|eR|, from that mean, and counts the carriers only for a single round pocket. ρλ is the resistivity times an equal path, and its mean is that of the mean conductivity. The Hall mobility is the size of the mean R over the mean resistivity, so in an anisotropic metal it mixes directions. It's left out where the anisotropy is extreme, or puts it above the mobility for every choice of axes. The ballistic conductance is per area of the named plane. x lies along a, y in the plane of a and b, and z at right angles to both.", "tests": "Our tests, as shares of a Hall tensor's largest component (or of 0.5e-10 m³/C, if that is more), for assumed scattering: in the main method, finer meshes and sheets moved about 4,000 metals' tensors at 0 K by a median 0.3%, about one in 100 by over 10%, and the worst by 56%. Our own sum over the triangles stands in for the orbits where the usual sheets failed, where ρλ differs over tenfold between directions, or where the tensors at 0 and 295 K lie very far apart. In PBEsol, VASP with BoltzTraP2 repeated 131 cells of up to 8 atoms within a median 2.5% for equal paths and 5% for equal times, though a tenth were over about 20% off, and the worst 73%. The finer settings moved the mean transverse magnetoresistance at 100 T nm by a median 0.3% of itself and up to 20%, where it's over 0.001%. HSE06's k-mesh is twice as coarse as the others', and neither it nor the phonons' meshes were tested.", "lab_check": "Our Hall coefficients missed their lab check, which was fixed beforehand for equal paths. In 15 nonmagnetic compounds at room temperature, two of them silicides and none an aluminide, the main method's differed from the measured ones by a median 59%, with one sign wrong, and 5 of 14 elements' signs were wrong too. For equal times the compounds' differed by 57%, with no sign wrong. With the phonons' own scattering they differed by 39%, with no sign wrong, in the 14 that gave a value. Most of the measurements are of films or were read off figures, and three doubtful ones were left out. Other studies of three of our worst misses, which we looked for only afterwards, differ from those used by up to tenfold and lie nearer to ours, so these figures may overstate our errors up to twofold.", "series": ["The Ir–Sn system: Hall coefficients", "Crystals in Ccce with 8 Sn and 2 X in the primitive cell: Hall coefficients"], "doubts": ["Some of these results are doubtful; see the notes after them."], "with_the_phonons'_scattering": "Its phonons weren't calculated, so its stability is unchecked too.", "Hall_coefficient_at_295_K_for_assumed_scattering_1e-10_m3_C": {"r²SCAN": {"equal_mean_free_paths": {"field along a": 5.4, "field along b": 5.41, "field along c": 5.01, "mean": 5.27}, "equal_relaxation_times": {"field along a": 3.19, "field along b": 6.52, "field along c": 5.59, "mean": 5.1}}, "PBEsol": {"equal_mean_free_paths": {"field along a": 4.63, "field along b": 5.68, "field along c": 3.82, "mean": 4.71}, "equal_relaxation_times": {"field along a": 3.83, "field along b": 6.72, "field along c": 5.51, "mean": 5.36}}, "LAK": {"equal_mean_free_paths": {"field along a": 7.32, "field along b": 4.4, "field along c": 6.8, "mean": 6.17}, "equal_relaxation_times": {"field along a": 3.66, "field along b": 5.81, "field along c": 5.91, "mean": 5.13}}, "HSE06": {"equal_mean_free_paths": {"field along a": 5.74, "field along b": 4.31, "field along c": 5.25, "mean": 5.1}, "equal_relaxation_times": {"field along a": 2.72, "field along b": 5.97, "field along c": 4.73, "mean": 4.47}}, "r²SCAN with spin–orbit coupling": {"equal_mean_free_paths": {"field along a": 3.44, "field along b": 3.89, "field along c": 2.4, "mean": 3.24}, "equal_relaxation_times": {"field along a": 1.61, "field along b": 7.08, "field along c": 1.94, "mean": 3.54}}}, "its_mean_for_equal_paths": {"sign": "All 5 methods with a value have it positive, though they share that assumption.", "range_across_methods_1e-10_m3_C": 2.93, "as_percent_of_their_mean_size": 60.0}, "from_that_mean": {"r²SCAN": {"sign": "as of holes", "Hall_density_1e22_per_cm3": 1.18, "Hall_density_per_atom": 0.275, "Hall_mobility_for_each_nm_of_path_cm2_V_s": 2.7}, "PBEsol": {"sign": "as of holes", "Hall_density_1e22_per_cm3": 1.33, "Hall_density_per_atom": 0.308, "Hall_mobility_for_each_nm_of_path_cm2_V_s": 2.49}, "LAK": {"sign": "as of holes", "Hall_density_1e22_per_cm3": 1.01, "Hall_density_per_atom": 0.235, "Hall_mobility_for_each_nm_of_path_cm2_V_s": 2.97}, "HSE06": {"sign": "as of holes", "Hall_density_1e22_per_cm3": 1.22, "Hall_density_per_atom": 0.284, "Hall_mobility_for_each_nm_of_path_cm2_V_s": 2.56}, "r²SCAN with spin–orbit coupling": {"sign": "as of holes", "Hall_density_1e22_per_cm3": 1.93, "Hall_density_per_atom": 0.447, "Hall_mobility_for_each_nm_of_path_cm2_V_s": 1.54}}, "by_band_in_r²SCAN_for_equal_paths": {"about": "The bands near the Fermi level, upwards in energy, but for those with next to no part. Two that a screw axis sticks together on a face of the zone count as one.", "bands": [{"percent_of_the_conductivity": 0.3, "part_of_the_mean_Hall_coefficient_1e-10_m3_C": 0.318}, {"percent_of_the_conductivity": 5.2, "part_of_the_mean_Hall_coefficient_1e-10_m3_C": 1.72}, {"percent_of_the_conductivity": 45.0, "part_of_the_mean_Hall_coefficient_1e-10_m3_C": 4.25}, {"percent_of_the_conductivity": 49.6, "part_of_the_mean_Hall_coefficient_1e-10_m3_C": -1.01}]}, "magnetoresistance": {"about": "The rise of the resistivity in a field, in % and to no finer than 0.001, for equal paths. It depends only on the field times the path. A mean is over fields and currents along x, y and z. These values have no lab check.", "transverse_mean": {"r²SCAN": {"100 T nm": 3.1, "1000 T nm": 59.0}, "PBEsol": {"100 T nm": 3.4, "1000 T nm": 66.0}, "LAK": {"100 T nm": 2.7, "1000 T nm": 53.0}, "HSE06": {"100 T nm": 2.9, "1000 T nm": 57.0}, "r²SCAN with spin–orbit coupling": {"100 T nm": 2.2, "1000 T nm": 58.0}}, "longitudinal_mean": {"r²SCAN": {"100 T nm": 1.6, "1000 T nm": 24.0}, "PBEsol": {"100 T nm": 1.9, "1000 T nm": 28.0}, "LAK": {"100 T nm": 1.4, "1000 T nm": 18.0}, "HSE06": {"100 T nm": 1.5, "1000 T nm": 22.0}, "r²SCAN with spin–orbit coupling": {"100 T nm": 1.1, "1000 T nm": 23.0}}, "in_r²SCAN_at_100_T_nm": {"field along x": {"current along x": 1.8, "current along y": 3.1, "current along z": 3.5}, "field along y": {"current along x": 3.0, "current along y": 1.7, "current along z": 3.4}, "field along z": {"current along x": 2.3, "current along y": 2.9, "current along z": 1.4}}}, "Fermi_surface": {"r²SCAN": {"rho_lambda_1e-16_ohm_m2": {"along a": 17.6, "along b": 24.0, "along c": 18.2, "mean": 19.5}, "mean_speed_1e5_m_s": 7.68, "ballistic_conductance_1e15_S_m2": {"(001)": 0.38, "(100)": 0.392, "(010)": 0.314, "(110)": 0.395, "(101)": 0.406, "(011)": 0.39, "(111)": 0.405}}, "PBEsol": {"rho_lambda_1e-16_ohm_m2": {"along a": 17.3, "along b": 22.2, "along c": 18.1, "mean": 18.9}, "mean_speed_1e5_m_s": 7.2, "ballistic_conductance_1e15_S_m2": {"(001)": 0.388, "(100)": 0.403, "(010)": 0.338, "(110)": 0.407, "(101)": 0.414, "(011)": 0.399, "(111)": 0.414}}, "LAK": {"rho_lambda_1e-16_ohm_m2": {"along a": 18.3, "along b": 27.1, "along c": 18.9, "mean": 20.8}, "mean_speed_1e5_m_s": 8.11, "ballistic_conductance_1e15_S_m2": {"(001)": 0.362, "(100)": 0.371, "(010)": 0.279, "(110)": 0.374, "(101)": 0.387, "(011)": 0.368, "(111)": 0.386}}, "HSE06": {"rho_lambda_1e-16_ohm_m2": {"along a": 17.8, "along b": 24.8, "along c": 18.5, "mean": 19.9}, "mean_speed_1e5_m_s": 8.64, "ballistic_conductance_1e15_S_m2": {"(001)": 0.372, "(100)": 0.383, "(010)": 0.303, "(110)": 0.387, "(101)": 0.4, "(011)": 0.382, "(111)": 0.401}}, "r²SCAN with spin–orbit coupling": {"rho_lambda_1e-16_ohm_m2": {"along a": 19.4, "along b": 24.3, "along c": 20.2, "mean": 21.1}, "mean_speed_1e5_m_s": 6.78, "ballistic_conductance_1e15_S_m2": {"(001)": 0.348, "(100)": 0.36, "(010)": 0.306, "(110)": 0.366, "(101)": 0.368, "(011)": 0.36, "(111)": 0.371}}}, "at_0_K": {"Hall_coefficient_1e-10_m3_C": {"r²SCAN": {"equal_mean_free_paths": {"field along a": 4.83, "field along b": 4.72, "field along c": 5.08, "mean": 4.88}, "equal_relaxation_times": {"field along a": 2.49, "field along b": 6.09, "field along c": 5.54, "mean": 4.71}}}, "largest_change_of_a_component_with_finer_meshes_and_sheets_in_r²SCAN": {"equal_mean_free_paths": {"1e-10_m3_C": 0.013, "percent_of_the_largest_component": 0.3}, "equal_relaxation_times": {"1e-10_m3_C": 0.013, "percent_of_the_largest_component": 0.2}}}, "copper_calculated_likewise": {"Hall_coefficient_at_295_K_1e-10_m3_C": {"with_the_phonons'_scattering": {"r²SCAN": -0.399, "PBEsol": -0.389, "RPBE": -0.477}, "equal_mean_free_paths": {"r²SCAN": -0.357, "PBEsol": -0.358, "LAK": -0.35, "HSE06": -0.375}, "equal_relaxation_times": {"r²SCAN": -0.452, "PBEsol": -0.453, "LAK": -0.444, "HSE06": -0.472}}, "transverse_magnetoresistance_at_100_T_nm_percent": {"r²SCAN": 0.027, "PBEsol": 0.027, "LAK": 0.027, "HSE06": 0.028}}, "structure_in_r²SCAN": {"conventional_cell": {"lengths_A": [6.3429, 11.559, 6.3301], "angles_deg": [90.0, 90.0, 90.0]}, "primitive_vectors_A": [[3.1714, -5.7795, 0.0], [3.1714, 5.7795, 0.0], [0.0, 0.0, 6.3301]], "fractional_sites": [["Ir", 0.5, 0.5, 0.0], ["Ir", 0.0, 0.0, 0.5], ["Sn", 0.8034, 0.5494, 0.3252], ["Sn", 0.1966, 0.4506, 0.3252], ["Sn", 0.4506, 0.1966, 0.6748], ["Sn", 0.5494, 0.8034, 0.6748], ["Sn", 0.6966, 0.9506, 0.1748], ["Sn", 0.3034, 0.0494, 0.1748], ["Sn", 0.0494, 0.3034, 0.8252], ["Sn", 0.9506, 0.6966, 0.8252]]}, "notes_on_the_results": {"doubts": ["In HSE06 the program warned of a possible lower state, with a gap or unpaired spins, though true metals can get that warning too. None was searched for."]}, "run_times": ["r²SCAN relaxation of the crystal, with a search for lower electronic states, in our DFT code (10 atoms): 286 s on 32 vCPUs (AMD EPYC 9755).", "r²SCAN Fermi sheets at 295 K, with their orbits in a magnetic field, in our DFT code, in which at least one calculation stopped for want of memory: 126 s on 16 vCPUs (Intel Xeon).", "r²SCAN Fermi sheets at 295 K, with their orbits in a magnetic field, in our DFT code (10 atoms): 181 s on 16 vCPUs (AMD EPYC 9755).", "r²SCAN Fermi sheets at 0 K, with their orbits in a magnetic field, in our DFT code, 2 runs (10 atoms): 72 to 101 s each on 16 vCPUs (AMD EPYC, Intel Xeon).", "PBEsol Fermi sheets at 295 K, with their orbits in a magnetic field, in our DFT code, in which at least one calculation stopped for want of memory: 116 s on 16 vCPUs (Intel Xeon).", "PBEsol Fermi sheets at 295 K, with their orbits in a magnetic field, in our DFT code (10 atoms): 71 s on 16 vCPUs (Intel Xeon).", "LAK Fermi sheets at 295 K, with their orbits in a magnetic field, in our DFT code, in which at least one calculation stopped for want of memory: 139 s on 16 vCPUs (Intel Xeon).", "LAK Fermi sheets at 295 K, with their orbits in a magnetic field, in our DFT code (10 atoms): 100 s on 16 vCPUs (AMD EPYC 9755).", "HSE06 Fermi sheets at 295 K, with their orbits in a magnetic field, in our DFT code, in which at least one calculation stopped for want of memory: 290 s on 16 vCPUs (Intel Xeon).", "HSE06 Fermi sheets at 295 K, with their orbits in a magnetic field, in our DFT code (10 atoms): 141 s on 16 vCPUs (Intel Xeon).", "r²SCAN with spin–orbit coupling Fermi sheets at 295 K, with their orbits in a magnetic field, in our DFT code, in which at least one calculation stopped for want of memory: 562 s on 16 vCPUs (Intel Xeon).", "r²SCAN with spin–orbit coupling Fermi sheets at 295 K, with their orbits in a magnetic field, in our DFT code (10 atoms): 255 s on 16 vCPUs (Intel Xeon).", "r²SCAN Fermi sheets at 295 K, for the sum over their triangles, in our DFT code (10 atoms): 73 s on 16 vCPUs (AMD EPYC).", "PBEsol Fermi sheets at 295 K, for the sum over their triangles, in our DFT code (10 atoms): 71 s on 16 vCPUs (Intel Xeon).", "LAK Fermi sheets at 295 K, for the sum over their triangles, in our DFT code (10 atoms): 71 s on 16 vCPUs (AMD EPYC).", "HSE06 Fermi sheets at 295 K, for the sum over their triangles, in our DFT code (10 atoms): 167 s on 16 vCPUs (AMD EPYC).", "r²SCAN with spin–orbit coupling Fermi sheets at 295 K, for the sum over their triangles, in our DFT code (10 atoms): 363 s on 16 vCPUs (Intel Xeon)."]}